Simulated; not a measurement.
{"formula": "Sc5ZrIn2", "space_group": "Pbam", "property": "electric field gradients and quadrupole couplings", "method": {"name": "r²SCAN", "program": "dft", "known_error": "In our tests on 74 crystals, none a known magnet or with a U, 83 quadrupole couplings lay typically 10% from the measured ones, but small ones can be far off, and in four salts with nearly degenerate d orbitals Fe's Mössbauer splittings were mostly 1.6 to 3 times too large."}, "notes": ["The gradients are for atoms at rest. Vzz is the tensor's principal value of largest size. A coupling is the size of eQVzz/h, for the isotope's tabulated quadrupole moment Q (Stone, IAEA, INDC(NDS)-0833, 2021). A site's number counts its element's sites in the structure's order.", "Spin–orbit coupling is left out, which can move the gradients at and beside In. In our tests it moved some heavy elements' by next to nothing, and Bi's in Bi₂Se₃ by over half.", "The gradients are those of the magnetic state, whose order, uneven filling of the orbitals or slight distortion can give a site a gradient or an asymmetry that the structure's symmetry forbids. Where it makes a site's atoms differ, the largest is given. An NQR line leaves out the hyperfine field of that order, which would split it.", "The remaining notes are on the crystal's structure and ground state.", "r²SCAN can give a metal moments that are too large, or that the real one lacks, and can choose the wrong order."], "caution": "Some of these results are doubtful; see the notes after them.", "values": {"sites": {"Sc1": {"Vzz_1e21_V_per_m2": -1.67, "asymmetry": 0.44, "isotope": "45Sc", "quadrupole_coupling_size_MHz": 8.86, "highest_NQR_line_MHz": 1.86}, "Sc2": {"Vzz_1e21_V_per_m2": -1.49, "asymmetry": 0.26, "isotope": "45Sc", "quadrupole_coupling_size_MHz": 7.91, "highest_NQR_line_MHz": 1.68}, "Sc3": {"Vzz_1e21_V_per_m2": -1.41, "asymmetry": 0.5, "isotope": "45Sc", "quadrupole_coupling_size_MHz": 7.49, "highest_NQR_line_MHz": 1.56}, "Zr": {"Vzz_1e21_V_per_m2": -2.95, "asymmetry": 0.54, "isotope": "91Zr", "quadrupole_coupling_size_MHz": 12.6, "highest_NQR_line_MHz": 3.58}, "In": {"Vzz_1e21_V_per_m2": 0.83, "asymmetry": 0.03, "Vzz_axis": "at 89° to its shortest bond (to Sc)", "isotope": "115In", "quadrupole_coupling_size_MHz": 15.5, "highest_NQR_line_MHz": 2.58}}}, "structure": {"cell": {"a": 6.399, "b": 12.804, "c": 4.504}, "sites": [["Sc", "2a", 0, 0, 0], ["Sc", "4g", -0.0011, 0.2494, 0], ["Sc", "4h", 0.2475, 0.624, 0.5], ["Zr", "2c", 0, 0.5, 0], ["In", "4h", 0.2484, 0.8744, 0.5]], "relaxed_in": "r²SCAN", "starting_structure": "a calculated one from the Alexandria database"}, "ground_state": {"method": "r²SCAN", "program": "dft", "energy_above_hull_meV_per_atom": 32, "magnetic_order": "ferromagnetic"}, "notes_on_the_results": {"notes": ["Among the atoms of In, Vzz lies along 2 different directions.", "By Löwdin's projections, In's p orbital along the axis of Vzz holds 1.00 electrons, and the two across it 0.99 each on average. These counts move charge from anions to cations, so they compare only between sites with like neighbours, and to about 0.03 electron. In our tests an imbalance of under 0.2 electron followed the gradient poorly.", "At Sc1, Sc2, Sc3 and Zr, a coarser mesh of k-points may change the gradient by up to a quarter, or by 0.04 × 10²¹ V/m² where it is small."]}, "run_times": {"this_property": ["r²SCAN single point with electric field gradients, 2 runs (16 atoms, spin-polarised): 48 s (240 k-points) and 95 s (512 k-points) on 16 vCPUs (AMD EPYC).", "r²SCAN single point (16 atoms, 240 k-points, spin-polarised): 69 s on 16 vCPUs (AMD EPYC).", "Together these used 57 vCPU-minutes."]}}